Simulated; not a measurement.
{"formula": "AgScS2", "space_group": "P3m1", "property": "effective masses", "method": {"name": "r²SCAN without spin–orbit coupling or phonons, as the bare bands' conductivity masses, averaged over each edge's carriers at 300 K", "program": "The DFT code and BoltzTraP2 26.3.1", "known_error": "In our tests against HSE06 with spin–orbit coupling, r²SCAN's mean masses were 8% off for the electrons of 12 semiconductors and 13% off for the holes of nine, which were mostly too light."}, "notes": ["A carrier's mass is the harmonic mean over directions.", "The distance to the next band is the least at one k-point, among the states within 0.1 eV of the edge.", "Spin–orbit coupling splits a degenerate valence top, and can make the holes' density-of-states mass lighter.", "The remaining notes are on the crystal's structure and ground state.", "r²SCAN puts Cu's and Ag's filled d levels too high, so such a compound's gap is typically 0.6 to 1.1 eV too narrow, and can close."], "structure": {"cell": {"a": 3.78, "c": 6.751}, "sites": [["Ag", "1a", 0, 0, 0], ["Sc", "1b", "1/3", "2/3", 0.4436], ["S", "1a", 0, 0, 0.6405], ["S", "1c", "2/3", "1/3", 0.2251]], "relaxed_in": "r²SCAN", "starting_structure": "a calculated one from the Alexandria database"}, "values": {"electron_mass_mₑ": 1.0, "electron_masses_by_direction_mₑ": {"in the ab plane": 0.94, "along c": 1.2}, "electron_density_of_states_mass_mₑ": 2.7, "effective_density_of_conduction_states_at_300_K_per_cm3": 1.1e+20, "conduction_bottom_at": "L", "distance_to_the_next_conduction_band_eV": 1.26, "hole_mass_mₑ": 0.64, "hole_masses_by_direction_mₑ": {"in the ab plane": 0.59, "along c": 0.79}, "hole_density_of_states_mass_mₑ": 1.3, "effective_density_of_valence_states_at_300_K_per_cm3": 3.7e+19, "valence_top_at": "Γ", "distance_to_the_next_valence_band_eV": 0.0}, "ground_state": {"method": "r²SCAN", "program": "dft", "energy_above_hull_meV_per_atom": 0, "magnetic_order": "none"}, "notes_on_the_results": {"notes": ["Two bands meet at the valence top, to within 5 meV."]}, "run_times": {"this_property": ["r²SCAN single point with band energies, 5 runs (4 atoms, 144 k-points): from 14 s (bands at 84 k-points) to 17 s (bands at 320 k-points) on 4 vCPUs (Intel Xeon), summing to 79 s.", "BoltzTraP2, band interpolation and Boltzmann transport (4 atoms, 4 bands, 576 irreducible k-points): 10 s on 4 vCPUs (AMD EPYC).", "Together these used 5.9 vCPU-minutes."]}}